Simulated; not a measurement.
{"formula": "KFeGaF6", "space_group": "C2/c", "property": "magnetic ordering temperature, exchange couplings and magnons", "method": {"name": "r²SCAN+U (U = 2.5 eV on Fe) fit to collinear orders' energies, with a classical Monte Carlo", "program": "The DFT code and UppASD 6.0.2", "known_error": "On oxides and fluorides with a U it was mostly too low, and came within a quarter of the measured ordering temperature for 7 of 9 in our first test but only 1 of 11 in a second, where it gave 0.1 to 2 times the measured one, and it was far too high for a ferromagnetic iodide."}, "notes": ["These values belong to the calculated collinear order, which may well not be the real one, and another order would have others.", "The couplings are from the energies of collinear orders, with the relaxed crystal held. 15 runs were made, in cells of up to 36 atoms. The k-meshes have 15 to 30 points.", "The model leaves out anisotropy, which can hold a collinear order against a small gain.", "The Curie–Weiss temperature is much rougher than an ordering temperature, and can have the wrong sign where couplings compete.", "A coupling's neighbours are the number of such pairs that an atom of its first site has, on average.", "With the same couplings, quantum spins S would have mean-field and Curie–Weiss temperatures (S + 1)/S times as large as these classical ones.", "With a U the couplings and magnons may still be too strong. Classical spins order too low, which can hide that in the temperature.", "The remaining notes are on the crystal's structure and ground state.", "The crystal's structure is within 0.1 Å of space group P-31c.", "In our tests on five chlorides and bromides, the gap in r²SCAN with a U was up to 1.5 eV too narrow. We have tested no fluoride, whose gap may be several eV too narrow.", "r²SCAN+U can choose the wrong magnetic order, or give one to a crystal that really has none.", "With a U, an order of the d orbitals can distort a crystal far more than it really does."], "caution": "Some of these results are doubtful; see the notes after them.", "structure": {"cell": {"a": 5.339, "b": 9.292, "c": 11.212, "beta": 90.04}, "sites": [["K", "4a", 0, 0, 0], ["Fe", "4e", 0, 0.3336, 0.25], ["Ga", "4e", 0, 0.667, 0.25], ["F", "8f", 0.1225, 0.4882, 0.8445], ["F", "8f", 0.1656, 0.1962, 0.8466], ["F", "8f", 0.2025, 0.1802, 0.343]], "relaxed_in": "r²SCAN+U (U = 2.5 eV on Fe)", "starting_structure": "a calculated one from the Alexandria database"}, "values": {"curie_temperature_K": null, "mean_field_temperature_K": null, "curie_weiss_temperature_K": -0.19, "model_keeps_the_order": false, "magnon_bandwidth_meV": null, "mean_spins_with_what_they_induce_μB": {"Fe": 4.0}, "chief_couplings": [{"pair": "Fe–Fe", "distance_Å": 5.34, "neighbours": 2, "J_meV": 0.0}, {"pair": "Fe–Fe", "distance_Å": 5.36, "neighbours": 4, "J_meV": -0.01}, {"pair": "Fe–Fe", "distance_Å": 6.4, "neighbours": 6, "J_meV": 0.0}, {"pair": "Fe–Fe", "distance_Å": 8.33, "neighbours": 2, "J_meV": 0.0}]}, "ground_state": {"method": "r²SCAN+U", "program": "dft", "energy_above_hull_meV_per_atom": 14, "magnetic_order": "ferromagnetic", "kind_of_order_is_decided_in_this_method": false}, "notes_on_the_results": {"notes": ["They are fitted to E = −Σ J e·e over pairs of unit vectors, so a positive J favours parallel spins. There are 6 couplings, out to 8.3 Å, which take in those of longer bonds. The fit has no separate term for one bond within that reach, at 8.34 Å, so its coupling is either missing or taken in by others. The fit misses the energies by 0.00 meV per spin, where those energies span 0.05 meV per spin.", "All of one atom's couplings add up to: Fe −0.05 meV.", "Cooled in UppASD, the model ends in another collinear order, 0.04 meV per spin below this order. In that state the Fe–Fe pairs at 5.36 Å that are parallel in this order have a mean cosine of −1.00, and the Fe–Fe pairs at 6.40 Å that are parallel in this order have a mean cosine of +0.33.", "In a classical Monte Carlo (UppASD) the cooled state orders at 0.09 K, against 0.16 K in mean field. Since that state isn't the collinear order that was calculated, neither of its temperatures is given as a value.", "The remaining notes are on the crystal's structure and ground state.", "The crystal's relaxation began in space group P-31c with 18 atoms in the primitive cell, and didn't keep that symmetry.", "The magnetic order is undecided, since the lowest states are too close to rank with confidence.", "The gap depends on the order: in r²SCAN+U and on the same k-points, another state, with opposed spins and no net moment, has a gap that is 0.07 eV wider."]}, "run_times": {"this_property": ["r²SCAN+U single point, 2 runs (18 atoms, 30 k-points, spin-polarised): 16 to 44 s each on 4 vCPUs (Intel Xeon).", "r²SCAN+U single point, 13 runs (36 atoms, spin-polarised): from 11 s (15 k-points) to 30 s (20 k-points) on 16 vCPUs (Intel Xeon), summing to 4.0 min.", "UppASD, classical Heisenberg Monte Carlo temperature scan with the model's ground state (2 spins and 14 couplings per cell, supercells of some thousands of spins): 26 s on 16 vCPUs (AMD EPYC).", "Together these used 75 vCPU-minutes."]}}